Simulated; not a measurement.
{"material": "rutile TiO₂ with 2 Al for Ti and 1 O vacancy in 8 formula units, in the lowest arrangement found, as a (110) film strained 50% of the way to the lattice of SnO₂", "wanted": "its permittivity, soft modes and gap, as a capacitor's dielectric", "series": ["rutile TiO₂ with n times 2 Al for Ti and 1 O vacancy, in the lowest arrangement found, as a (110) film strained 50% of the way to the lattice of SnO₂: the share changes", "rutile TiO₂ with 2 Al for Ti and 1 O vacancy in 8 formula units, in the lowest arrangement found, as a (110) film strained 50% of the way to the lattice of an electrode: the electrode changes", "rutile TiO₂ with 2 Al for Ti and 1 O vacancy in 8 formula units, in the lowest arrangement found, as a (hkl) film strained 50% of the way to the lattice of SnO₂: the film's plane changes", "rutile TiO₂ with 2 Al for Ti and 1 O vacancy in 8 formula units, in the lowest arrangement found, as a (110) film strained towards the lattice of SnO₂: the share of the misfit changes"], "method": "Plane-wave PAW DFT in VASP 6.6.1 (a patched build, r10), at 0 K and without spin, in a neutral periodic cell, Ti₆Al₂O₁₅. It has a cutoff of 600 eV, mostly the GW potentials, a correction for Pulay stress, and 16 k-points, moved a quarter of a step off Γ. The learned potential PET-MAD relaxed all 16 distinct arrangements of the added and missing atoms, and the film keeps the stress-free cell's. It then searched for distortions from 33 shaken starts, and PBEsol relaxed its lowest 2 minima and went on from the lowest. The arrangements had two searches, of which the second and longer favoured symmetric ones, and replaced the first only if PBEsol put it 3 meV per formula unit lower. As the cell repeats, its added Al atoms form endless sheets of sites under 4.7 Å apart. Each functional relaxed the atoms and the lattice itself, and went on downhill wherever a vibration at Γ was unstable, alone or with a strain, whose stiffness was taken from the learned potential. So only distortions with this cell's period were tried. The film is a bulk cell with no surfaces, which can stretch and shear out of its plane. Its strain is counted from the stress-free cell's lattice in the same functional, with the shear that its dopants' order gives it, and is positive in tension. The electrode gives only its lattice, which is relaxed in that functional without spin. The misfit is between the two crystals' lattices, each averaged to its ideal phase's symmetry. Force constants are by central differences: along all 66 directions in PBEsol, and along the soft and polar ones (14 in r²SCAN+rVV10 and 14 in the LDA) in the others, with PBEsol's between the rest. Optical permittivities and Born charges are by perturbation theory, which VASP doesn't have for meta-GGAs. So each permittivity that is labelled r²SCAN+rVV10 has that functional's structure and forces, but PBEsol's optical part and Born charges on that structure. For fields of 1 MV/cm, the atoms are relaxed at fixed strain under the field's forces on their zero-field Born charges, with the symmetry that the field leaves. Gaps are on a finer mesh through Γ. A hybrid's is for the r²SCAN+rVV10 structure, as PBEsol's gap there plus the hybrid's change from it on a coarse mesh. The dielectric-dependent hybrid is PBE0 with its share of exact exchange set to 1 over PBEsol's mean optical permittivity there.", "definitions": "Permittivities are relative and at fixed strain, for one domain with classical ions at 0 K, and have no part from moving walls, hopping defects or carriers. a, b and c are the conventional axes of the ideal rutile structure, as this cell deforms them. Where it shears them, values along a, b and c are along the three perpendicular directions that lie nearest to them. A mean is a third of the trace. A numerical range is for every force constant being 0.1 eV/Å² stiffer or softer, and a permittivity is given as over a value where a direction that carries a dipole is too flat to resolve. The permittivity between two fields is the change in electric displacement over the change in field, each applied to the relaxed cell. An axis's soft mode is the lowest transverse vibration that gives at least a tenth of the ions' permittivity along it, or else the one that gives most. Where several give about a tenth, a slight change in the forces can change which that is. Even with no strain, a film's plane can split equal vibrations, and so their share. A negative frequency is an imaginary one. A polar distortion is one that allows a polarisation which the ions on their ideal sites wouldn't, and may be only a dopant's off-centring. Shifts are from the nearest ideal sites, less the anions' mean shift. Their polarisation has no part from the electrons, and includes that of the atoms that move around a dopant or vacancy, which isn't ferroelectricity. Space groups hold within 0.012 Å, and coordinations are Hoppe's effective ones. A cell's framework is the bonds of the cations on Ti's sites, up to 1.3 times each one's mean length. The cell counts as its phase while it keeps most of the ideal framework's bonds, gains few others, and keeps roughly its shape, so it may be tilted, distorted, or rebuilt around a dopant.", "known_errors": ["Against measurements, where the first method is judged by marks that were set beforehand. In these checks alone, a cell with any polar distortion counts as having a 1/ε of 0, since none of the measured crystals is ferroelectric.", "1/ε of rutile, anatase, SnO₂ and GeO₂ at room temperature, in r²SCAN+rVV10, PBEsol and the LDA: 7 values are off by a mean 27%, 31% and 21%, or with signs −23%, −31% and −19% (mark 20%). That misses.", "1/ε of rutile, titanates and BaZrO₃ under 50 K, in r²SCAN+rVV10, PBEsol and the LDA: 6 values are off by a mean 32%, 49% and 31%, or with signs −27%, −49% and −2.7% (mark 20%). That misses.", "1/ε between undoped oxides or their axes, in r²SCAN+rVV10, PBEsol and the LDA: 20 changes are off by 23%, 24% and 26% of their mean size (mark 50%); the sign is right in 20, 20 and 20 of 20 (mark 80%). That passes. Scored again afterwards, with each polar cell's own permittivity: 20 changes are off by 24%, 26% and 26% of their mean size; the sign is right in 20, 19 and 20 of 20.", "1/ε with doping or alloying, in rutile, perovskites and MgO, where Al in rutile has only a sign, in r²SCAN+rVV10, PBEsol and the LDA: 7 changes are off by 132%, 122% and 136% of their mean size (mark 50%); the sign is right in 8, 5 and 7 of 10 (mark 80%). That misses. Scored again afterwards, with each polar cell's own permittivity: 7 changes are off by 62%, 72% and 63% of their mean size; the sign is right in 8, 6 and 7 of 10.", "Anatase's soft mode under strain, with no measurement on strained rutile, in r²SCAN+rVV10, PBEsol and the LDA: 3 changes are off by 113%, 121% and 62% of their mean size (mark 50%); the sign is right in 3, 3 and 3 of 3 (mark 100%). That misses.", "SrTiO₃'s permittivity between ±1 MV/cm at room temperature, from a fit that is probably extrapolated, and which of two directions in rutile a field lowers more, in r²SCAN+rVV10, PBEsol and the LDA: 1 value is off by 39%, 54% and 17%, or with signs 39%, 54% and 17% (mark 30%); the sign is right in 1, 1 and 1 of 1 (mark 100%). That misses.", "Undoped oxides' soft modes at room temperature, in r²SCAN+rVV10, PBEsol and the LDA: 11 values are off by a mean 17%, 27% and 15%, or with signs −14%, −27% and −9% (mark 15%). That misses.", "Lattice constants from rutile to RuO₂, IrO₂ and SnO₂, in r²SCAN+rVV10, PBEsol and the LDA: 6 changes are off by 10%, 17% and 16% of their mean size (mark 20%); the sign is right in 6, 6 and 6 of 6 (mark 100%). That passes.", "Undoped oxides' lattice constants at room temperature, in r²SCAN+rVV10, PBEsol and the LDA: 12 values are off by a mean 0.2%, 0.3% and 1.2%, or with signs −0.2%, −0.3% and −1.2% (mark 0.5%). That passes.", "Undoped oxides' optical permittivity, which for the first method is PBEsol's on its structure, in r²SCAN+rVV10, PBEsol and the LDA: 7 values are off by a mean 15%, 16% and 15%, or with signs 15%, 16% and 15% (mark 10%). That misses.", "Undoped oxides' gaps, mostly optical ones, in HSE06, the dielectric-dependent hybrid, r²SCAN+rVV10, PBEsol and the LDA: 18 values are off by a mean 8%, 6%, 29%, 42% and 40%, or with signs −2.6%, 3.0%, −29%, −42% and −40% (mark 10%); 11 changes are off by 38%, 20%, 38%, 48% and 43% of their mean size (mark 50%); the sign is right in 10, 11, 10, 9 and 10 of 11 (mark 80%). That passes.", "Undoped rutile TiO₂ is much too soft here. Its permittivity in r²SCAN+rVV10 is about 270 along a and 440 along c, against a measured 90 and 167 at room temperature, and 115 and 251 at 4 K (Samara and Peercy). So it probably turns polar too readily with strain or dopants. In PBEsol even the stress-free crystal distorts, by its vibration at (½, ½, ¼), which the real one doesn't.", "A ferroelectric cell's permittivity is that of one frozen domain. So a dopant or strain that makes it more polar can lower it here, and yet raise it at room temperature, by bringing the Curie point nearer. No such permittivity has a check against measurements.", "A finer k-mesh moved a soft mode's force constant by up to 0.1 eV/Å² in rutile, anatase and SrTiO₃, which is about 3% of a permittivity of 100, and 30% of one of 1,000. Equivalent axes can differ by as much. Four cases were repeated whole on finer meshes, which moved their gaps by under 1%.", "In the first 63 repeats in Quantum ESPRESSO, with other potentials, PBEsol's 1/ε differed by a median 3%. Soft crystals differed more: KTaO₃'s permittivity was about 330 here and 2,500 there, and BaO's 109 and 75.", "A doped cell is one arrangement, and not an average over them. So the arrangement, and the cell's shape, can decide the sign of a change, and of a trend with the share.", "The learned potential slightly favours polar forms. Of the first 135 cells that were searched again from another seed, two ended lower, by 1 and 4 meV per formula unit. "], "doubts": ["Some of these results are doubtful; see the notes after them."], "static_permittivity_normal_to_the_film": {"r²SCAN+rVV10": 49.5, "LDA": 69.0}, "principal_static_permittivities": {"r²SCAN+rVV10": [49.2, 73.4, 130], "LDA": [32.3, 70.7, 108]}, "normal to the film": {"static_permittivity's_numerical_range": {"r²SCAN+rVV10": [48.0, 52.3], "LDA": [65.8, 72.6]}, "permittivity_between_fields_of_±1_MV_per_cm": {"r²SCAN+rVV10": 118, "LDA": 105}, "polarisation_gained_in_each_field_uC_per_cm2": {"r²SCAN+rVV10": [17.13, 3.63], "LDA": [13.92, 4.47]}, "energy_stored_in_each_field_J_per_cm3": {"r²SCAN+rVV10": [12.08, 1.72], "LDA": [7.35, 2.04]}}, "its_share_of_the_ions'_permittivity": {"r²SCAN+rVV10": [0.27, 0.21, 0.73], "LDA": [0.37, 0.37, 0.27]}, "gap_eV": {"r²SCAN+rVV10": 2.59, "LDA": 2.22, "HSE06": 3.81, "dielectric-dependent hybrid": 3.8}, "dielectric-dependent_hybrid's_share_of_exact_exchange": 0.17, "space_group": {"r²SCAN+rVV10": "P1, with a polar distortion", "PBEsol": "P1, with a polar distortion", "LDA": "Cm, whose arrangement is itself polar"}, "a_b_c_A": {"r²SCAN+rVV10": [4.541, 4.533, 3.078], "LDA": [4.505, 4.505, 3.06]}, "angles_deg": {"r²SCAN+rVV10": [89.4, 89.4, 90.9], "LDA": [89.5, 89.5, 91.0]}, "volume_per_formula_unit_A3": {"r²SCAN+rVV10": 31.67, "LDA": 31.05}, "polarisation_of_the_ions'_shifts_by_formal_charges_uC_per_cm2": {"r²SCAN+rVV10": 20.3, "LDA": 22.2}, "as_a_film": {"electrode's_a_c_A": {"r²SCAN+rVV10": [4.747, 3.201], "LDA": [4.724, 3.192]}, "strain_of_a_c_that_sets_the_plane_percent": {"r²SCAN+rVV10": [2.35, 4.19], "LDA": [2.45, 4.52]}, "energy_over_the_stress-free_cell_meV_per_formula_unit": {"r²SCAN+rVV10": 93.1, "LDA": 103.4}}, "what_explains_them_in_r²SCAN+rVV10": {"by_element": {"Al": {"shortest_bond_A": 1.803, "coordination": 5.4, "largest_shift_A": 0.32}, "Ti": {"shortest_bond_A": 1.774, "coordination": 5.0, "largest_shift_A": 0.42}, "O": {"largest_shift_A": 0.3}}, "framework's_bonds": {"ideal": 45, "lost": 0, "new": 0}, "cations_on_the_sites_beside_each_anion_vacancy": ["Al Ti Ti"], "valence_edge": {"elements'_shares": {"O": 0.98}}, "conduction_edge": {"elements'_shares": {"Ti": 0.92, "O": 0.08}}}, "changes": {"from": "rutile TiO₂ with 2 Al for Ti and 1 O vacancy in 8 formula units, in the lowest arrangement found, as a (110) film at 0% biaxial strain", "1000 over the static permittivity normal to the film": {"r²SCAN+rVV10": -12.4, "LDA": -14.2, "methods_agree_on_the_sign": "yes"}, "the permittivity between fields of ±1 MV/cm normal to the film": {"r²SCAN+rVV10": 86.8, "LDA": 69.2, "methods_agree_on_the_sign": "yes"}, "the gap, in eV": {"r²SCAN+rVV10": 0.02, "LDA": 0.08, "HSE06": 0.01, "dielectric-dependent hybrid": 0.02, "methods_agree_on_the_sign": "too close to tell"}}, "r²SCAN+rVV10_structure": {"cell_A": [[4.511, 4.495, 0.058], [4.571, -4.571, 0.0], [-4.564, 0.015, -6.184]], "fractional_positions": {"Al": "0.3694 0.8697 0.7371; 0.8741 0.4044 0.7976", "Ti": "0.1152 0.6367 0.2677; 0.3140 0.2457 0.4933; 0.5849 0.0934 0.2029; 0.9773 0.9965 0.9738; 0.7311 0.7279 0.4817; 0.4651 0.4870 0.9685", "O": "0.3688 0.1765 0.7400; 0.3668 0.5626 0.7379; 0.0570 0.7537 0.5074; 0.4514 0.7536 0.5102; 0.1378 0.3226 0.2637; 0.1408 0.9424 0.2707; 0.1929 0.5054 0.0043; 0.8833 0.0921 0.7671; 0.8792 0.6787 0.7581; 0.6115 0.2575 0.5158; 0.6291 0.4223 0.2587; 0.2945 0.9869 0.9789; 0.6822 0.9923 0.9882; 0.6264 0.8293 0.2570; 0.8025 0.5127 0.0191"}}, "notes_on_the_results": {"doubts": ["The cell has a polar distortion in r²SCAN+rVV10 and PBEsol but not in the LDA, so their static permittivities may lie on opposite sides of a polar instability.", "Since the film keeps the shear of its dopants' order, lengths in its plane differ by up to 1.5% in r²SCAN+rVV10 from those of an unsheared film on that electrode, whose permittivity could differ by tens of percent.", "In r²SCAN+rVV10, PBEsol and the LDA a field of 1 MV/cm polarises it over 50% more than its static permittivity would, so it's probably driven into or near another form, and may not come back.", "In r²SCAN+rVV10, PBEsol and the LDA the cell is polar, so its permittivity may be a frozen ferroelectric's, and far from that at room temperature.", "In PBEsol a vibration is so flat that the space group, and the directions of any tilts or polarisation, aren't settled."]}, "run_times": ["a search with the learned potential PET-MAD, 3 runs (12 to 23 atoms): 35 to 105 s each on 16 vCPUs (AMD EPYC, Intel Xeon).", "a search with the learned potential PET-MAD (23 atoms): 110 s on 32 vCPUs (Intel Xeon).", "PBEsol relaxation in VASP, 11 runs (12 to 23 atoms): 138 to 367 s each on 16 vCPUs (AMD EPYC, Intel Xeon).", "PBEsol forces on displaced atoms in VASP, 16 runs (23 atoms): 676 to 1,400 s each on 16 vCPUs (AMD EPYC, Intel Xeon).", "r²SCAN+rVV10 relaxation in VASP, 6 runs (12 to 23 atoms): 706 to 1,286 s each on 16 vCPUs (AMD EPYC, Intel Xeon).", "PBEsol permittivity and Born charges by perturbation theory in VASP, 3 runs (23 atoms): 822 to 1,410 s each on 16 vCPUs (AMD EPYC, Intel Xeon).", "r²SCAN+rVV10 forces on displaced atoms in VASP, 14 runs (23 atoms): 364 to 884 s each on 16 vCPUs (AMD EPYC, Intel Xeon).", "r²SCAN+rVV10 relaxation under constant forces in VASP, 7 runs (23 atoms): 427 to 1,520 s each on 16 vCPUs (AMD EPYC, Intel Xeon).", "r²SCAN+rVV10 levels on a fine mesh in VASP (23 atoms): 541 s on 16 vCPUs (AMD EPYC).", "PBEsol relaxation under constant forces in VASP, 2 runs (23 atoms): 576 to 1,188 s each on 16 vCPUs (AMD EPYC).", "PBEsol levels on a fine mesh in VASP, 3 runs (23 atoms): 195 to 269 s each on 16 vCPUs (AMD EPYC, Intel Xeon).", "LDA relaxation in VASP, 3 runs (12 to 23 atoms): 231 to 656 s each on 16 vCPUs (AMD EPYC, Intel Xeon).", "LDA forces on displaced atoms in VASP, 5 runs (23 atoms): 158 to 824 s each on 16 vCPUs (AMD EPYC, Intel Xeon).", "LDA permittivity and Born charges by perturbation theory in VASP (23 atoms): 899 s on 16 vCPUs (Intel Xeon).", "LDA relaxation under constant forces in VASP, 2 runs (23 atoms): 298 to 496 s each on 16 vCPUs (AMD EPYC).", "LDA levels on a fine mesh in VASP (23 atoms): 206 s on 16 vCPUs (AMD EPYC).", "HSE06 single point in VASP, 2 runs (23 atoms): 455 to 661 s each on 32 vCPUs (AMD EPYC).", "dielectric-dependent hybrid single point in VASP (23 atoms): 600 s on 32 vCPUs (AMD EPYC)."]}